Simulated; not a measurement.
{"material": "amorphous SiO₂/largely crystalline HfO₂ with an oxide layer of 75% W and 25% Yb", "family": "dipole layers between amorphous silica and largely crystalline hafnia", "design": {"dopant": "W", "codopant": "Yb", "share": 25}, "added_cations_1e14_per_cm2": {"W": 5.44, "Yb": 1.81}, "method": "Learned potentials made this structure. NEP89 quenched the two films, and PET-MAD relaxed them, and then, with every mass set to 25 u, melted the middle of the stack at 5000 K, held it at 3200 K for 4.5 ps, cooled it to 1400 K in 9 ps and then to 100 K, and relaxed it. r²SCAN in VASP at 420 eV (PAW, Γ point, dipole correction) then relaxed it for up to 12 steps, towards 0.12 eV/Å. Atoms tagged 0 stayed where the potentials put them, and those tagged 2 moved as one body. A threshold shift is the vacuum step of a blank, which is the same stack with a layer of HfO₂, less this stack's. The learned potential is poor for open 4f shells, so it melted Lu in place of Yb, and only the DFT relaxation tells the two apart. There Yb is trivalent, with its 4f electrons held in the core, so their levels are left out of the gap. Our DFT code has no PAW file of Eu, Gd or Yb with 4f in the core, so VASP calculated these cells. The undoped ones are our DFT code's.", "check_against_measurements": "This method missed its check: for six elements, differences between mean shifts were 0.32 V off, where 0.25 was allowed and predicting no change gives 0.44. That supports a large change's direction, and not its size. The other quantities are unchecked. No measured shift was compared for W. No measured shift was compared for Yb.", "limits": "There is no silicon channel, gate metal or fixed charge, and the layer was put at the interface by hand. The potentials have no explicit long-range electrostatics. PET-MAD's energies favour large dipoles more than r²SCAN's do, so it probably exaggerates differences between layers. The slab's free faces can set its gap. The melt's height is fixed by an assumed volume for each oxide, which the added thickness mostly repeats.", "note": "This is one small glass. Its step scatters from glass to glass by 0.6 to 1.2 V, depending on the layer, so only the mean of many is a prediction. A state's shares are of its weight inside VASP's PAW spheres, and another division would give other shares.", "zero_of_the_shifts": "The blank only adds HfO₂ to HfO₂, which should shift nothing, yet its vacuum step lies 0.26 ± 0.05 V from that of the stack with no layer, for an unknown cause. So the zero of these shifts is unsure by about that much, and those from the blank were mostly more negative than the measured ones. This layer's mean shift is negative from the blank and positive from the stack with no layer, so the calculation doesn't show which way it moves a threshold.", "threshold_shift_of_all_cells_V": {"mean": -0.183, "standard_error": 0.09, "cells": 126, "mean_from_the_stack_with_no_layer": 0.083}, "r2SCAN": {"vacuum_step_hafnia_less_silica_eV": -1.004, "slab_gap_eV": 2.877, "highest_filled_state_shares": {"O": 0.95, "Si": 0.0, "Hf": 0.05, "W": 0.0, "Yb": 0.0}, "lowest_empty_state_shares": {"O": 0.2, "Si": 0.0, "Hf": 0.07, "W": 0.73, "Yb": 0.0}, "threshold_shift_V": 0.457, "largest_force_left_eV_per_angstrom": 0.228, "dopants": {"W": {"effective_coordination_number": 4.64, "oxygen_bond_angstrom": 1.851, "share_of_its_oxygens_on_Si": 0.15, "share_of_its_oxygens_on_Hf": 0.59}, "Yb": {"effective_coordination_number": 5.8, "oxygen_bond_angstrom": 2.21, "share_of_its_oxygens_on_Si": 0.09, "share_of_its_oxygens_on_Hf": 0.73}}, "Si_O_Si_bridges": 45, "oxygens_on_one_Si": 6, "O_O_bonds": 0}, "structure_from_the_learned_potentials": {"cell_angstrom": [10.5, 10.5, 30.0], "elements": "O O Si Si O O O O O Si O O O Si Si Si O O Si O Si O O Si O Si O Si O O O O O O O Si Si O Si O Si Si Si O O O Si Si O Si O O O O Si O O Si O O O O O O Si O O O O O Si O Hf O O O O Hf Hf Hf O O O O O Hf O Hf O Hf O O O O Hf Hf O O Hf O O O Hf Hf Hf O O O O Hf O O Hf O O Hf Hf O O O O O O O O Hf O Hf O O O O Hf O O O Hf Hf O Hf O O Hf O O O O O O W O O O O O W Yb O O O O W O W W O O O O O O Yb W", "tags": "01011100010100111110101100111011011000000010000101000001101110110101001122121222111121212111222212121112122211222112112212211112111212212221121211111111111111111111111111111", "positions_angstrom": [[4.548, 9.423, 6.095], [9.885, 3.516, 9.138], [1.286, 8.733, 8.704], [0.689, 2.625, 9.533], [3.967, 0.886, 13.224], [3.748, 0.178, 10.31], [8.358, 1.677, 8.265], [8.595, 7.397, 7.558], [8.01, 4.345, 7.37], [4.338, 6.388, 10.091], [7.079, 8.586, 5.605], [0.492, 1.601, 10.778], [4.397, 6.359, 8.482], [4.321, 5.8, 6.985], [5.752, 8.21, 12.082], [3.505, 10.396, 11.916], [8.822, 8.671, 9.805], [8.865, 4.96, 12.55], [9.477, 6.095, 11.562], [0.946, 1.65, 8.247], [9.351, 7.341, 8.999], [2.76, 8.645, 8.017], [5.923, 1.343, 9.494], [3.18, 3.912, 10.848], [8.089, 6.135, 5.379], [7.242, 4.876, 6.026], [7.066, 9.158, 11.8], [4.311, 1.55, 9.59], [4.411, 9.109, 12.247], [6.336, 0.711, 5.123], [5.54, 7.234, 10.786], [2.936, 6.865, 10.781], [6.229, 2.314, 7.163], [5.922, 7.356, 13.449], [2.66, 4.641, 12.192], [0.662, 1.818, 6.636], [0.393, 9.435, 6.029], [3.767, 2.085, 8.097], [6.037, 2.273, 5.565], [2.039, 2.406, 6.06], [8.977, 3.139, 7.834], [6.831, 1.205, 8.163], [0.638, 0.045, 11.206], [0.237, 0.528, 5.73], [6.647, 10.227, 7.542], [4.456, 2.57, 5.424], [3.451, 2.866, 6.68], [8.631, 8.889, 11.409], [1.895, 8.942, 5.588], [2.097, 6.204, 12.065], [9.952, 2.892, 6.551], [6.951, 3.549, 5.053], [3.434, 4.455, 6.962], [9.718, 8.455, 5.436], [8.378, 7.651, 5.971], [3.92, 2.484, 10.866], [1.897, 3.665, 9.853], [3.227, 8.516, 6.442], [6.592, 7.61, 18.183], [0.578, 6.024, 11.546], [1.902, 10.383, 12.231], [3.613, 6.975, 6.115], [9.418, 4.543, 16.228], [4.438, 4.799, 10.352], [6.135, 9.835, 6.045], [8.957, 6.103, 9.998], [0.512, 7.299, 8.881], [9.045, 7.539, 12.193], [0.296, 9.447, 7.642], [5.799, 5.492, 6.419], [6.015, 6.988, 15.031], [1.163, 9.58, 10.034], [1.434, 0.176, 23.417], [5.269, 8.93, 22.938], [8.199, 8.727, 19.886], [0.065, 0.18, 24.89], [3.611, 8.952, 18.816], [9.271, 1.926, 24.517], [1.433, 7.176, 23.416], [9.271, 8.924, 24.52], [3.564, 5.37, 19.228], [9.756, 8.936, 15.489], [6.423, 0.167, 21.33], [10.345, 6.186, 14.474], [5.314, 7.179, 24.896], [7.547, 3.564, 19.586], [8.126, 0.176, 24.945], [4.921, 5.496, 20.806], [2.546, 1.926, 23.133], [10.245, 5.311, 20.903], [3.876, 3.708, 21.086], [0.952, 5.422, 19.297], [0.066, 7.179, 24.89], [8.125, 3.677, 24.944], [4.018, 8.925, 24.521], [6.682, 7.176, 23.422], [8.869, 5.277, 19.098], [0.018, 5.432, 22.933], [2.306, 0.121, 19.534], [7.794, 1.926, 23.134], [1.888, 0.327, 17.465], [2.388, 9.814, 14.867], [10.438, 5.628, 17.517], [1.433, 3.676, 23.416], [5.062, 9.021, 20.746], [8.125, 7.175, 24.947], [5.314, 0.178, 24.894], [7.794, 5.427, 23.133], [0.921, 1.873, 19.139], [4.929, 1.919, 20.823], [7.796, 8.926, 23.134], [5.314, 3.678, 24.896], [4.018, 5.426, 24.522], [3.434, 1.963, 19.303], [1.073, 7.131, 21.302], [4.019, 1.925, 24.523], [7.678, 0.28, 19.562], [6.462, 7.243, 21.067], [0.019, 8.931, 22.933], [5.268, 5.431, 22.939], [3.927, 7.301, 20.924], [0.065, 3.678, 24.888], [2.873, 3.677, 24.944], [0.951, 8.994, 19.447], [5.94, 9.819, 19.034], [10.208, 1.902, 20.823], [6.387, 3.641, 21.279], [6.683, 0.175, 23.422], [2.249, 2.029, 15.522], [1.172, 3.636, 21.214], [8.808, 1.984, 19.261], [2.874, 0.176, 24.945], [5.154, 9.066, 17.336], [0.018, 1.931, 22.931], [2.547, 8.927, 23.13], [1.198, 0.347, 21.266], [9.27, 5.426, 24.518], [6.682, 3.677, 23.422], [5.267, 1.932, 22.938], [2.442, 3.733, 19.58], [9.073, 3.656, 21.082], [2.872, 7.176, 24.943], [10.099, 8.797, 20.885], [2.546, 5.427, 23.132], [6.848, 9.559, 16.211], [1.283, 6.903, 16.916], [6.876, 3.647, 17.337], [2.23, 7.062, 13.39], [8.701, 9.97, 17.854], [3.386, 0.73, 14.982], [0.278, 3.47, 14.033], [5.129, 2.534, 15.284], [1.418, 3.748, 17.508], [6.466, 5.414, 19.462], [4.857, 7.679, 15.924], [6.368, 3.711, 15.649], [2.325, 7.23, 19.429], [6.303, 1.937, 19.376], [10.038, 1.696, 16.519], [9.07, 7.286, 17.825], [9.167, 0.171, 21.014], [1.088, 1.938, 17.146], [5.705, 5.352, 15.191], [7.708, 6.925, 19.445], [8.414, 8.69, 16.604], [7.776, 3.54, 14.543], [9.065, 6.925, 20.951], [9.71, 10.055, 11.818], [4.464, 0.195, 16.292], [3.836, 0.089, 20.961], [7.53, 7.193, 15.583], [1.17, 7.827, 15.002], [9.547, 4.594, 14.34]]}, "structure_after_r2SCAN": {"cell_angstrom": [10.5, 10.5, 30.0], "elements": "O O Si Si O O O O O Si O O O Si Si Si O O Si O Si O O Si O Si O Si O O O O O O O Si Si O Si O Si Si Si O O O Si Si O Si O O O O Si O O Si O O O O O O Si O O O O O Si O Hf O O O O Hf Hf Hf O O O O O Hf O Hf O Hf O O O O Hf Hf O O Hf O O O Hf Hf Hf O O O O Hf O O Hf O O Hf Hf O O O O O O O O Hf O Hf O O O O Hf O O O Hf Hf O Hf O O Hf O O O O O O W O O O O O W Yb O O O O W O W W O O O O O O Yb W", "tags": "01011100010100111110101100111011011000000010000101000001101110110101001122121222111121212111222212121112122211222112112212211112111212212221121211111111111111111111111111111", "positions_angstrom": [[4.548, 9.423, 6.095], [9.892, 3.522, 9.136], [1.286, 8.733, 8.704], [0.724, 2.663, 9.511], [4.244, 0.756, 12.977], [3.784, 0.1, 10.168], [8.358, 1.677, 8.265], [8.595, 7.397, 7.558], [8.01, 4.345, 7.37], [4.407, 6.316, 10.069], [7.079, 8.586, 5.605], [0.597, 1.658, 10.774], [4.397, 6.359, 8.482], [4.321, 5.8, 6.985], [5.836, 8.17, 11.908], [3.587, 10.297, 11.768], [8.877, 8.731, 9.768], [8.856, 5.149, 12.62], [9.528, 6.171, 11.553], [0.946, 1.65, 8.247], [9.354, 7.368, 8.992], [2.76, 8.645, 8.017], [5.942, 1.364, 9.499], [3.216, 3.864, 10.799], [8.089, 6.135, 5.379], [7.242, 4.876, 6.026], [7.127, 9.16, 11.702], [4.323, 1.517, 9.55], [4.432, 8.961, 12.041], [6.336, 0.711, 5.123], [5.657, 7.173, 10.635], [2.993, 6.774, 10.738], [6.229, 2.314, 7.163], [6.039, 7.283, 13.224], [2.705, 4.568, 12.157], [0.662, 1.818, 6.636], [0.393, 9.435, 6.029], [3.767, 2.085, 8.097], [6.037, 2.273, 5.565], [2.039, 2.406, 6.06], [8.977, 3.139, 7.834], [6.831, 1.205, 8.163], [0.706, 0.1, 11.191], [0.237, 0.528, 5.73], [6.647, 10.227, 7.542], [4.456, 2.57, 5.424], [3.451, 2.866, 6.68], [8.716, 8.972, 11.37], [1.895, 8.942, 5.588], [2.137, 6.115, 11.996], [9.952, 2.892, 6.551], [6.951, 3.549, 5.053], [3.434, 4.455, 6.962], [9.718, 8.455, 5.436], [8.378, 7.651, 5.971], [3.872, 2.403, 10.835], [1.94, 3.705, 9.776], [3.227, 8.516, 6.442], [6.876, 7.572, 17.646], [0.61, 5.914, 11.505], [2.001, 10.409, 12.174], [3.613, 6.975, 6.115], [9.356, 4.22, 16.097], [4.512, 4.724, 10.334], [6.135, 9.835, 6.045], [8.946, 6.156, 10.019], [0.512, 7.299, 8.881], [9.248, 7.66, 12.155], [0.296, 9.447, 7.642], [5.799, 5.492, 6.419], [6.12, 6.794, 14.755], [1.175, 9.588, 10.029], [1.591, 0.103, 22.895], [5.426, 8.857, 22.416], [8.418, 8.66, 19.412], [0.222, 0.107, 24.368], [3.757, 8.886, 18.329], [9.428, 1.852, 23.995], [1.59, 7.103, 22.894], [9.428, 8.851, 23.998], [3.743, 5.261, 18.724], [9.87, 8.735, 15.054], [6.58, 0.094, 20.833], [10.598, 5.954, 14.807], [5.471, 7.106, 24.374], [7.714, 3.466, 19.095], [8.283, 0.102, 24.424], [5.081, 5.416, 20.294], [2.703, 1.853, 22.611], [10.417, 5.206, 20.396], [4.034, 3.629, 20.593], [1.113, 5.272, 18.798], [0.223, 7.106, 24.368], [8.282, 3.603, 24.422], [4.175, 8.852, 23.999], [6.839, 7.103, 22.9], [9.047, 5.17, 18.624], [0.175, 5.359, 22.411], [2.475, 0.044, 19.038], [7.951, 1.853, 22.612], [2.05, 0.265, 16.99], [2.754, 9.653, 14.653], [10.639, 5.528, 17.002], [1.59, 3.603, 22.894], [5.21, 8.936, 20.28], [8.282, 7.102, 24.425], [5.471, 0.105, 24.373], [7.952, 5.354, 22.611], [1.09, 1.853, 18.648], [5.086, 1.835, 20.321], [7.953, 8.852, 22.612], [5.471, 3.605, 24.374], [4.175, 5.352, 24.0], [3.599, 1.893, 18.812], [1.231, 7.05, 20.777], [4.176, 1.852, 24.001], [7.842, 0.181, 19.087], [6.645, 7.175, 20.568], [0.176, 8.857, 22.412], [5.425, 5.358, 22.417], [4.12, 7.211, 20.398], [0.222, 3.604, 24.366], [3.03, 3.604, 24.422], [1.116, 8.954, 18.948], [6.118, 9.683, 18.596], [10.368, 1.821, 20.322], [6.54, 3.572, 20.76], [6.84, 0.102, 22.901], [2.401, 1.938, 15.063], [1.336, 3.558, 20.729], [8.965, 1.892, 18.77], [3.031, 0.103, 24.423], [5.314, 8.947, 16.924], [0.175, 1.858, 22.409], [2.704, 8.853, 22.608], [1.365, 0.286, 20.757], [9.427, 5.353, 23.996], [6.839, 3.603, 22.9], [5.424, 1.858, 22.416], [2.622, 3.651, 19.107], [9.232, 3.565, 20.585], [3.03, 7.103, 24.421], [10.285, 8.726, 20.38], [2.703, 5.353, 22.61], [6.924, 9.284, 15.58], [1.601, 6.896, 16.78], [6.848, 3.543, 16.93], [2.269, 7.003, 13.289], [8.708, 9.884, 17.315], [3.657, 0.66, 14.74], [0.259, 3.34, 13.792], [5.142, 2.353, 14.846], [1.531, 3.701, 16.928], [6.644, 5.355, 18.966], [4.96, 7.441, 15.676], [6.381, 3.549, 15.234], [2.465, 7.135, 18.889], [6.474, 1.834, 18.9], [10.163, 1.546, 16.017], [9.316, 7.184, 17.394], [9.344, 0.094, 20.515], [1.204, 1.875, 16.658], [5.706, 5.167, 14.736], [7.919, 6.829, 18.977], [8.486, 8.51, 16.152], [7.846, 3.331, 14.217], [9.251, 6.834, 20.461], [9.745, 10.176, 11.777], [4.746, 0.205, 16.1], [4.0, 0.015, 20.447], [7.669, 6.832, 15.259], [1.394, 7.845, 14.926], [9.588, 4.478, 14.276]]}, "run_times": ["melt and quench of 2 cells with the learned potential PET-MAD, 64 runs (173 atoms): 2,274 to 6,916 s each on 4 vCPUs (AMD EPYC, Intel Xeon).", "r²SCAN relaxation in VASP, 128 runs (173 atoms): 1,358 to 14,206 s each on 16 vCPUs (AMD EPYC, Intel Xeon).", "HSE06 single point in VASP, 4 runs (173 atoms): 2,264 to 3,886 s each on 16 vCPUs (AMD EPYC, Intel Xeon)."]}